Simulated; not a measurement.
{"formula": "Ba2AuO3", "space_group": "Cmcm", "property": "relaxed structure and formation energy", "method": {"name": "r²SCAN", "program": "dft", "known_error": "On oxides and halides in our tests, it missed measured formation enthalpies by 0.07 eV per atom and volumes by 1% on average. Its competing phases and elements may have used one too. Put on one zero, their energies agreed within 0.13 meV per atom in nine of ten, but about one magnetic run in fifty ended in another state."}, "notes": ["A learned potential took the relaxation's first steps, and DFT finished it. No distortion of lower symmetry was looked for, except any that an order of spins or orbitals brings, so the crystal may be unstable against one.", "The values with spin–orbit coupling rest on a further run, with no atom moved. All the others leave it out.", "The hull is built from a list of measured and predicted phases of these elements, in the same method. Most of those were relaxed by a learned potential and then loosely by DFT, which in a few left the potential's cell as it was.", "In our tests the cohesive energies of 22 transition metals missed by 0.4 eV per atom on average, and a compound carries its elements' errors in proportion.", "A label such as Ba1 counts that element's sites, in the structure's order.", "The formation energy is relative to bcc Ba, fcc Au and O₂ molecules.", "In our tests on compounds of Rh, Ir, Pd, Pt or Au with oxygen or a halogen, the gap in r²SCAN was typically 30 to 50% narrower than HSE06's, which may itself be too wide."], "values": {"formation_energy_eV_per_atom": -2.098, "energy_above_hull_meV_per_atom": 0, "cohesive_energy_eV_per_atom": 4.77, "band_gap_eV": 2.48, "gap_is_direct": true, "least_direct_gap_eV": 2.48, "density_g_per_cm3": 7.77, "volume_Å3_per_atom": 18.51, "magnetic_order": "none", "formation_energy_with_spin_orbit_eV_per_atom": -2.106, "band_gap_with_spin_orbit_eV": 2.4, "least_direct_gap_with_spin_orbit_eV": 2.43, "dimensions_of_bonding": 3, "is_polar": false, "nearest_neighbours_Å": {"Au–O": 2.0, "Ba–O": 2.6}, "neighbours": {"Ba1 and Ba2": "7 O at 2.60 to 3.15 Å", "Au1": "4 O (2 at 2.00 and 2 at 2.04 Å) [AuO₄ square]", "Au2": "4 O (2 at 2.05 and 2 at 2.65 Å, the nearest two 175° apart) [AuO₄, with angles of 75, 88 and 175°]", "O1 and O3": "1 Au at 2.04 to 2.05 Å and 5 Ba at 2.60 to 3.15 Å", "O2": "2 Au at 2.00 and 2.65 Å and 4 Ba (2 at 2.66 and 2 at 2.74 Å)"}, "shortest_distances_of_other_pairs_Å": {"Ba–Au": 3.28, "Au–Au": 3.65, "Ba–Ba": 3.78}, "lowest_mixture_of_other_formulas": [{"formula": "Ba5Au2O8", "space_group": "I4/mmm", "share_of_atoms": 0.625, "formation_energy_eV_per_atom": -2.121, "structure_is_by_analogy": true}, {"formula": "Ba9Au2O12", "space_group": "Pnma", "share_of_atoms": 0.319, "formation_energy_eV_per_atom": -2.369, "structure_is_from": "the Materials Project"}, {"formula": "Au", "share_of_atoms": 0.056}], "energy_above_that_mixture_meV_per_atom": -16}, "structure": {"cell": {"a": 13.078, "b": 5.909, "c": 11.496}, "sites": [["Ba", "8e", 0.3554, 0, 0], ["Ba", "8g", 0.1449, 0.0725, 0.25], ["Au", "4a", 0, 0, 0], ["Au", "4c", 0, 0.6187, 0.25], ["O", "8e", 0.1559, 0, 0], ["O", "8f", 0, 0.2635, 0.109], ["O", "8g", 0.1566, 0.6043, 0.25]], "relaxed_in": "r²SCAN", "before_relaxation": {"source": "a guess, made by putting other elements into another crystal's structure, and relaxing or resizing it with learned potentials", "space_group": "Cmcm", "cell": {"a": 13.056, "b": 5.912, "c": 11.522}, "sites": [["Ba", "8e", 0.3561, 0, 0], ["Ba", "8g", 0.1447, 0.0721, 0.25], ["Au", "4a", 0, 0, 0], ["Au", "4c", 0, 0.6207, 0.25], ["O", "8e", 0.1573, 0, 0], ["O", "8f", 0, 0.2619, 0.1096], ["O", "8g", 0.157, 0.6043, 0.25]]}}, "notes_on_the_results": {"notes": ["Through its 7 O, Ba1 shares faces with 2 Ba, edges with 7 Ba and 4 Au, and corners with 6 Ba and 1 Au. Through its 7 O, Ba2 shares faces with 2 Ba and 1 Au, edges with 7 Ba and 2 Au, and corners with 6 Ba and 2 Au. Through its 4 O, Au1 shares edges with 8 Ba, and corners with 2 Ba and 2 Au (Au–O–Au 179°). Through its 4 O, Au2 shares faces with 2 Ba, edges with 4 Ba, and corners with 4 Ba and 2 Au (Au–O–Au 179°).", "Another structure of this formula, one built by analogy with a form of Ba₂CuO₃, in space group Immm, lies 57 meV per atom above the crystal.", "The relaxed crystal is itself among the listed phases, one built by analogy with a form of Ba₄AgAuO₆.", "No moments survive from a start with parallel spins.", "The band gap is direct, at a point near k = (1, 0, 0.39). The valence bands are as high at the zone-boundary point k = (1, 0, 0), to within 0.01 eV. Here k is in the reciprocal axes of the conventional cell."]}, "run_times": {"relaxation_and_ground_state": ["The learned potential PET-MAD, first guess at the structure, which DFT may not use (24 atoms): 12 s on 4 vCPUs (AMD EPYC).", "r²SCAN single point, 2 runs (24 atoms): 13 s (16 k-points) and 27 s (24 k-points, spin-polarised) on 4 vCPUs (AMD EPYC).", "r²SCAN single point (24 atoms, 120 k-points): 13 s on 16 vCPUs (AMD EPYC).", "r²SCAN relaxation (24 atoms, 24 k-points, 5 steps): 14 s on 16 vCPUs (AMD EPYC).", "r²SCAN single point with band energies, 2 runs (24 atoms, 24 k-points): 10 s (bands at 20 k-points) and 17 s (bands at 50 k-points) on 16 vCPUs (AMD EPYC).", "r²SCAN single point with band energies (24 atoms, 24 k-points, bands at 7 k-points): 19 s on 4 vCPUs (AMD EPYC).", "r²SCAN+SOC single point with band energies (24 atoms, 16 k-points, bands at 12 k-points): 25 s on 16 vCPUs (AMD EPYC).", "Together these used 26 vCPU-minutes."]}}